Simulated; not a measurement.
{"formula": "MgGaO(BO3)", "space_group": "Pnma", "property": "band gap under pressure", "method": {"name": "r²SCAN, from cells of slightly less and more volume with the shape and atoms relaxed, at 0 K", "program": "dft", "known_error": "In our tests of r²SCAN on nine mostly stiff crystals without moments, the gap's dE/d ln V was on average 1.0 eV from the measured one and its dE/dP 7 meV per GPa, though a soft crystal's error per GPa can be many times that."}, "notes": ["The remaining notes are on the crystal's structure and ground state.", "The gap in r²SCAN is typically 20 to 30% too narrow, by our tests."], "values": {"gap_slope_with_pressure_meV_per_GPa": 42.0, "gap_slope_with_log_volume_eV": -6.78, "least_direct_gap_slope_with_log_volume_eV": -6.9, "hydrostatic_bulk_modulus_GPa": 162}, "structure": {"cell": {"a": 9.219, "b": 3.061, "c": 9.305}, "sites": [["Mg", "4c", 0.1035, 0.25, 0.1851], ["Ga", "4c", 0.1155, 0.25, 0.5677], ["B", "4c", 0.1657, 0.25, 0.8703], ["O", "4c", 0.008, 0.25, 0.3849], ["O", "4c", 0.0214, 0.25, 0.8706], ["O", "4c", 0.244, 0.25, -0.0002], ["O", "4c", 0.2419, 0.25, 0.7401]], "relaxed_in": "r²SCAN", "starting_structure": "a calculated one from the Materials Project"}, "ground_state": {"method": "r²SCAN", "program": "dft", "energy_above_hull_meV_per_atom": 0, "band_gap_eV": 4.13, "magnetic_order": "none"}, "notes_on_the_results": {"notes": ["With 2% less and more volume (steps of 0.02 in ln V), and the shape and atoms relaxed, the pressure changes by +3.38 and −3.08 GPa, which is a bulk modulus of 162 GPa. Each 1% of volume changes a by 0.30%, b by 0.45% and c by 0.25%.", "The r²SCAN gap changes by +137 meV when squeezed and by −134 meV when stretched, so dE/d ln V is −6.78 eV and dE/dP is 42.0 meV per GPa.", "The least direct gap changes by +139 meV when squeezed and by −137 meV when stretched, so its dE/d ln V is −6.90 eV and its dE/dP is 42.7 meV per GPa."]}, "run_times": {"this_property": ["r²SCAN relaxation in a fixed cell, 6 runs (28 atoms, 144 k-points): from 9 s (2 steps) to 32 s (5 steps) on 16 vCPUs (AMD EPYC), summing to 2.1 min.", "r²SCAN single point with band energies, 3 runs (28 atoms): from 9 s (40 k-points, bands at 46 k-points) to 12 s (32 k-points, bands at 55 k-points) on 16 vCPUs (AMD EPYC), summing to 32 s.", "Together these used 42 vCPU-minutes."]}}